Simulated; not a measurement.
{"formula": "Ag2Al2Te3Se", "space_group": "C2", "property": "lattice thermal conductivity", "of": {"temperature_K": 300}, "method": {"name": "the phonons' Boltzmann equation with three-phonon, four-phonon and isotope scattering, and wave-like tunnelling between branches, on forces from r²SCAN+rVV10", "program": "The DFT code, phono3py 4.13 and FourPhonon 1.3, with our own scripts for the force constants", "known_error": "In our test of r²SCAN near 300 K on 44 crystals that are bonded in three dimensions, it lay typically 13% above single crystals' measured values and 50% above polycrystals', and one in ten was off by a factor of 2."}, "notes": ["Te and Se are ordered here on sites with like surroundings, over which a real sample may mix them at random. The conductivity is the ordered model's. Scattering by disorder is left out, so the disordered alloy's may be several times lower, above all where it mixes unlike masses.", "The conductivity is a mean over directions, for the perfect lattice as it is at 0 K, whether or not that survives to this temperature.", "The force constants were fitted to the forces in 178 randomly displaced supercells, with Born charges found by perturbation theory with r²SCAN.", "The strongest bonds set the cubic forces' share, which says little of a loosely held atom.", "The carriers' medians are weighted by the heat that each mode carries, and that of the free path needn't be the product of the other two. These medians follow whichever modes still carry the heat, so more scattering can raise them.", "Branches are counted from the lowest at each wavevector.", "The phonons' mesh has 1,430 wavevectors, and a listed mode's share of the heat is that of all its equivalent wavevectors together. The modes nearest Γ also stand for the longer waves that the mesh misses, so their shares, and those of the lowest frequencies, depend on the mesh. The four-phonon rates are sampled at random, so the lifetime and share of a mode that is scattered mostly that way can be far off.", "Tunnelling between branches is in the conductivity, and is left out of the shares of the heat and of the medians.", "The grains' walls are taken to scatter every phonon. The values by axis within one grain have the bulk crystal's tunnelling.", "An element's sites are numbered in the order in which the structure lists them.", "Wavevectors q are in the reciprocal axes of the conventional cell.", "The values leave out spin–orbit coupling.", "The remaining notes are on the crystal's structure and ground state.", "r²SCAN+rVV10 puts Cu's and Ag's filled d levels too high, so such a compound's gap is typically 0.6 to 1.1 eV too narrow, and can close.", "With spin–orbit coupling a gap in r²SCAN+rVV10 is usually too narrow, so it needn't be nearer the real one than the gap without."], "structure": {"cell": {"a": 13.175, "b": 6.289, "c": 6.218, "beta": 117.11}, "sites": [["Ag", "4c", 0.1188, 0, 0.8582], ["Al", "4c", 0.1205, 0.4774, 0.3822], ["Te", "2a", 0, 0.7102, 0], ["Te", "4c", 0.25, 0.7346, 0.7307], ["Se", "2b", 0, 0.27, 0.5]], "relaxed_in": "r²SCAN+rVV10", "starting_structure": "a calculated one from the Open Quantum Materials Database"}, "values": {"conductivity_W_per_m_K": 1.1, "conductivity_by_axis_W_per_m_K": {"a": 1.1, "b": 1.1, "c": 1.2}, "principal_conductivities_W_per_m_K": [0.97, 1.1, 1.2], "isotopically_pure_conductivity_W_per_m_K": 1.1, "conductivity_in_100_nm_grains_W_per_m_K": 0.75, "conductivity_by_axis_within_one_100_nm_grain_W_per_m_K": {"a": 0.74, "b": 0.77, "c": 0.78}, "frequency_below_which_heat_is_carried_in_100_nm_grains_cm-1": {"50%": 35, "90%": 101}, "percent_of_heat_by_the_lowest_three_branches_in_100_nm_grains": 52, "lattice_thermal_diffusivity_mm2_per_s": 0.8, "isochoric_heat_capacity_MJ_per_m3_K": 1.36, "heat_carriers": {"median_free_path_nm": 28, "median_speed_km_per_s": 1.6, "median_lifetime_ps": 19, "percent_of_heat_capacity_that_carries_half_the_heat": 0.53}, "frequency_below_which_heat_is_carried_cm-1": {"50%": 21, "90%": 88}, "percent_of_heat_by_frequency_cm-1": {"0 to 20": 46, "20 to 40": 25, "40 to 60": 13, "60 to 80": 4, "80 to 100": 5, "100 to 120": 2, "over 120": 5}, "percent_of_heat_by_branch": {"1": 30, "2": 25, "3": 12, "4": 4, "5": 10, "6": 3, "7 to 24": 16}, "modes_that_carry_the_most_heat": [{"branch": 2, "at": "q = (0, 1/11, 1/13)", "equivalent_wavevectors": 4, "frequency_cm-1": 13, "speed_km_per_s": 2.3, "lifetime_ps": 80, "percent_of_heat": 3.2}, {"branch": 1, "at": "q = (0, 0, 1/13)", "equivalent_wavevectors": 2, "frequency_cm-1": 7, "speed_km_per_s": 1.9, "lifetime_ps": 200, "percent_of_heat": 3.2}, {"branch": 2, "at": "q = (0, 1/11, 0)", "equivalent_wavevectors": 2, "frequency_cm-1": 10, "speed_km_per_s": 2.0, "lifetime_ps": 150, "percent_of_heat": 2.8}, {"branch": 1, "at": "q = (1/5, 0, −1/13)", "equivalent_wavevectors": 2, "frequency_cm-1": 7, "speed_km_per_s": 1.6, "lifetime_ps": 230, "percent_of_heat": 2.8}, {"branch": 3, "at": "q = (1/5, 0, 0)", "equivalent_wavevectors": 2, "frequency_cm-1": 19, "speed_km_per_s": 3.2, "lifetime_ps": 56, "percent_of_heat": 2.7}, {"branch": 2, "at": "q = (0, 0, 1/13)", "equivalent_wavevectors": 2, "frequency_cm-1": 9, "speed_km_per_s": 2.0, "lifetime_ps": 130, "percent_of_heat": 2.2}, {"branch": 1, "at": "q = (1/5, 1/11, 0)", "equivalent_wavevectors": 4, "frequency_cm-1": 10, "speed_km_per_s": 1.4, "lifetime_ps": 150, "percent_of_heat": 2.2}, {"branch": 1, "at": "q = (0, 1/11, 1/13)", "equivalent_wavevectors": 4, "frequency_cm-1": 10, "speed_km_per_s": 1.5, "lifetime_ps": 120, "percent_of_heat": 2.1}], "heat_capacity_weighted_anharmonic_linewidth_percent_of_frequency": 3.6, "cubic_forces_at_classical_thermal_displacements_percent_of_harmonic": 22, "four_phonon_percent_of_heat_carrying_phonons_scattering": 25, "tunnelling_percent_of_conductivity": 8}, "ground_state": {"method": "r²SCAN+rVV10", "program": "dft", "energy_above_hull_meV_per_atom": 15, "magnetic_order": "none"}, "notes_on_the_results": {"notes": ["The direction of the lowest principal value lies 19° from the normal to b and c.", "The conductivity would be 37% higher without four-phonon scattering, and 1% lower in the relaxation-time approximation.", "Our own correction for the longest sound waves, which phono3py's mesh samples poorly, gives 14% of the conductivity.", "Tunnelling isn't calculated again for the mean values without four-phonon scattering, with one isotope of each element and in grains, but is held at 0.09 W/(m K).", "By the fitted force constants, the lowest optical mode at Γ is 27 cm⁻¹, with 57% of its kinetic energy on Ag and 35% on Te (25% on Te2); and the lowest mode of the waves that double the cell, at the zone-boundary point q = (1, 0, 0), is 25 cm⁻¹, with 60% of its kinetic energy on Ag and 32% on Te (17% on Te2 and 15% on Te1). Under 40 cm⁻¹ the fit can be off by tens of cm⁻¹, and can hide a weak instability.", "A separate calculation of its harmonic spectrum, by frozen waves, found no imaginary mode at its own wavevectors."]}, "run_times": {"this_property": ["Drawing of randomly displaced supercells: 1 s on 4 vCPUs (AMD EPYC).", "r²SCAN+rVV10 single point, 158 runs: from 8 s (32 atoms, 9 k-points) to 25 s (40 atoms, 16 k-points) on 16 vCPUs, summing to 36 min.", "r²SCAN+rVV10 single point, 24 runs (24 atoms, 9 k-points): 17 to 30 s each on 4 vCPUs (AMD EPYC), summing to 10 min.", "r²SCAN DFPT permittivity and Born charges with their ground state (8 atoms, 72 k-points, 6×6×6 k-mesh for the density and further k-points of its own for the field's response): 59 s on 16 vCPUs (AMD EPYC).", "phono3py and FourPhonon, phonon Boltzmann transport with three-phonon scattering and randomly sampled four-phonon processes, after a fit of force constants to given forces (8 atoms, 1,430 three-phonon q-points): 6.3 min on 16 vCPUs (Intel Xeon).", "Together these used 12 vCPU-hours."]}}